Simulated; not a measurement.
{"formula": "MnTiO4", "space_group": "I-4m2", "property": "magnetic ground state among collinear orders", "method": {"name": "r²SCAN+U (U = 1.7 eV on Mn and 1.4 eV on Ti)", "program": "dft", "known_error": "On oxides and halides with a U in our tests, it told rightly whether a magnet has a net moment or is an antiferromagnet in 158 of 184, missed measured ordered moments by 0.3 μB on average, and gave an order to 10 of 11 that really have none. Its competing phases and elements may have used any of our builds. Put on one zero, their energies agreed within 0.13 meV per atom in nine of ten, but about one magnetic run in fifty ended in another state."}, "notes": ["The moments are spins alone, and a site's is that within a sphere whose radius is about 0.4 of its atom's shortest bond.", "In our tests on oxides, the gap in r²SCAN with a U missed measured ones by 0.5 eV on average, and was about as often too wide as too narrow."], "caution": "Some of these results are doubtful; see the notes after them.", "structure": {"cell": {"a": 3.741, "c": 9.356}, "sites": [["Mn", "2a", 0, 0, 0], ["Ti", "2c", 0, 0.5, 0.25], ["O", "4e", 0, 0, 0.2013], ["O", "4f", 0, 0.5, 0.038]], "relaxed_in": "r²SCAN+U (U = 1.7 eV on Mn and 1.4 eV on Ti)", "starting_structure": "a calculated one from the Alexandria database"}, "values": {"magnetic_order": "ferromagnetic", "kind_of_order_is_decided_in_this_method": true, "net_moment_μB_per_formula_unit": 3.0, "magnetisation_T": 0.53, "site_moments_μB": {"Mn": 2.63}, "list_of_orders": [{"order": "parallel spins", "energy_meV_per_magnetic_atom": 0}, {"order": "spins opposed in none of the Mn–Mn pairs at 3.74 Å and all at 5.37 Å", "energy_meV_per_magnetic_atom": 1.3}, {"order": "spins opposed in 1/4 of the Mn–Mn pairs at 3.74 Å and 1/4 at 5.37 Å", "energy_meV_per_magnetic_atom": 10.2}, {"order": "spins opposed in half of the Mn–Mn pairs at 3.74 Å and half at 5.37 Å", "energy_meV_per_magnetic_atom": 20}, {"order": "spins opposed in all of the Mn–Mn pairs at 3.74 Å and half at 5.37 Å", "energy_meV_per_magnetic_atom": 46}]}, "ground_state": {"method": "r²SCAN+U", "program": "dft", "energy_above_hull_meV_per_atom": 58}, "notes_on_the_results": {"notes": ["By their coarse meshes of k-points, the list's energies can be several meV off.", "Another structure of this formula, one from Alexandria in space group P2_1/c, lies 39 meV per atom below the crystal.", "The pairs that O bridges at over 140° are Mn–O–Mn at 3.74 Å (158°).", "This is the lowest state found from six collinear starts. The list's distances and energies, per Mn, are from rougher runs with fewer k-points, on the structure relaxed from parallel spins. With the full k-points, and relaxed only where that promised a gain, the best other state lies 1.3 meV per Mn higher. The list leaves out the state without moments, which lies at +2997."]}}